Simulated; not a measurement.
{"material": "amorphous Ga₂O₃", "defect": "Gd in place of Ga", "method": "These results are calculated by density functional theory, in the hybrid HSE06 unless a key names another functional. The film is modelled by 6 periodic cells, with no surface, which were chosen from 8 for a low energy and a wide gap. First the learned potential PET-MAD-S 1.6 quenched them from the melt at about 50 K/ps, with springs to keep hot anions from pairing. r²SCAN then aged each by keeping whichever of over 100 local disturbances lowered it, and r²SCAN+rVV10 relaxed it to zero stress. Plain r²SCAN then relaxed its atoms once more. Each site is a random Ga atom of a cell. The film only relaxes about the defect, and isn't melted or annealed with it, so an impurity that was there during growth may be bonded otherwise. Our plane-wave PAW DFT code relaxed each charge at fixed volume and spin, first in r²SCAN (500 eV) from distorted starts and from the neighbouring charges' structures, and then in HSE06 (450 eV) from the best of those, at the k-point (¼, ¼, ¼), with Γ too for the band edges. Spin–orbit coupling and zero-point motion are left out. Charged cells have Kumagai and Oba's correction, and vertical levels that of Gake et al., both in our own code, with the film's dielectric constants from perturbation theory in r²SCAN, at Γ in one to three of its cells.", "known_error": "In our tests, mostly on vacancies, H and main-group guests in oxides and nitrides, a site's thermodynamic level in HSE06 moved by 0.05 eV in VASP at the same structures (root mean square), by 0.2 in a cell four times as large, and by 0.2 with 60% more starts, which moved a mean of six sites by 0.1. Most hardly moved, and a few by 1 eV or more. Those starts moved HSE06's vertical levels by 0.4 eV, and formation energies in both HSE06 and r²SCAN by 0.2, apart from two sites in Si₃N₄. Where we compared them, HSE06's gaps of such cells lay from about 1.5 eV under measured ones (SiO₂ and AlN) to about 1 over (Nb₂O₅), so whether a level near an edge is in a real film's gap isn't settled.", "check_against_measurements": "In HSE06, eleven vertical levels in amorphous oxides were 0.9 eV from measured absorption, photoemission and detrapping energies (root mean square), which misses our bar of 0.6, though an absorption also has the attraction that these leave out. The error in a change was 1.2 eV, against 2.1 for predicting none. HSE06's thermodynamic levels in two silicate glasses failed against redox potentials in melts: under 80% of pairs were in order, and changes were worse than predicting none. A melt compensates each charge and these cells don't, and the errors follow the defect's charge, by about 1 eV for each unit.", "warnings": ["Where a relaxed state has an unpaired hole on the film's anions, its spin was only tried parallel to the 4f shell's."], "definitions": "A level is the Fermi level at which two relaxed charges are equal in energy, whatever barrier lies between them. A vertical level keeps the atoms of its first charge, and has no attraction between electron and hole. Each method's edges are its own highest filled and lowest empty levels of the same cell with nothing added. They can be tail states, and they and the film's own traps can lie on the miscoordinated atoms that a fast quench leaves. U is the level at which a charge gains an electron less that at which it loses one. It is given only at sites where every carrier is on or beside the defect, and the spin on the Gd changes in both steps with no bond between anions made or broken, so its mean needn't be the difference of the mean levels. A carrier counts as spread if under about half of it lies in a sphere of 15 atoms' volume. So small a cell can't hold a shallow, hydrogen-like state. A state with no unpaired electron is spin-restricted. Each method has its own state of each charge, which is the lowest that it found, except that one with a spread carrier has to be 0.7 eV lower to count, and one with a carrier trapped elsewhere 0.5 eV. Charges that weren't tried can be lower, as the film itself can trap further carriers. A bond is any contact within 0.45 Å of the covalent radii's sum that no third atom bridges at over 80°. Formation energies have the Fermi level at the method's own valence edge, and exchange atoms with hcp Gd and α-Ga. They leave out what the glass itself gained, where undoing the defect shows a gain. If the Gd held all the change, its formal valence would be the charge plus 3. An atom's spin or share is that in its Voronoi cell.", "charges_tried": ["+1", "0", "−1"], "site": "5 of 6", "place_angstrom": [7.83, 6.4, 6.58], "bonds_of_the_Ga_that_was_there_in_r2scan": "O at 1.92, O at 1.92, O at 1.93, O at 1.97, O at 1.99 Å", "the_host_cells_atoms_by_number_of_bonds_in_r2scan": {"Ga": {"4": 17, "5": 22, "6": 3}, "O": {"2": 1, "3": 54, "4": 8}}, "structure_before_relaxing_made_from_the_r2scan_host": {"lattice_angstrom": [[10.882, 0.037, -0.084], [0.038, 10.499, -0.013], [-0.081, -0.012, 10.532]], "positions_angstrom": {"Ga1": [6.39, 2.27, 8.42], "Ga2": [7.03, 3.82, 4.78], "Ga3": [2.25, 4.35, 4.91], "Ga4": [0.13, 8.71, 8.74], "Ga5": [3.5, 2.39, 10.21], "Ga6": [4.71, 9.32, 2.86], "Ga7": [4.74, 5.57, 3.38], "Ga8": [6.81, 8.85, 5.44], "Ga9": [7.49, 9.39, 2.06], "Ga10": [9.65, 9.71, 4.56], "Ga11": [5.75, 0.45, 0.28], "Ga12": [3.3, 2.16, 6.96], "Ga13": [8.71, 1.4, 6.09], "Ga14": [9.72, 4.22, 1.78], "Ga15": [6.18, 3.78, 1.15], "Ga16": [8.01, 6.52, 3.33], "Ga17": [10.08, 4.19, 5.67], "Ga18": [5.25, 7.58, 8.38], "Ga19": [0.63, 6.13, 3.08], "Ga20": [3.73, 9.44, 6.24], "Ga21": [4.33, 2.37, 3.46], "Ga22": [3.18, 7.29, 1.44], "Ga23": [5.77, 1.2, 5.47], "Ga24": [9.52, 2.74, 8.77], "Ga25": [3.07, 5.84, 9.56], "Ga26": [6.02, 7.25, 0.77], "Ga27": [4.87, 4.76, 6.8], "Ga28": [2.9, 10.19, 8.76], "Ga29": [0.58, 1.2, -0.06], "Ga30": [8.49, 0.08, 9.2], "Ga31": [8.65, 1.69, 1.49], "Ga32": [2.4, 0.4, 1.94], "Ga33": [0.32, 1.85, 3.88], "Ga34": [8.45, 7.88, 9.49], "Ga35": [7.88, 5.08, 9.71], "Ga36": [0.38, 5.89, -0.16], "Ga37": [10.35, 8.97, 1.28], "Ga38": [0.29, 7.05, 6.09], "Ga39": [1.63, 9.01, 3.83], "Ga40": [1.24, 3.59, 8.26], "Ga41": [2.48, 4.13, 1.76], "O42": [3.3, 8.77, 4.62], "O43": [4.2, 0.75, 2.54], "O44": [6.68, 0.57, 9.2], "O45": [1.09, 10.23, 9.18], "O46": [3.31, 4.25, 0.1], "O47": [1.93, 6.86, 0.17], "O48": [5.47, 10.03, 6.07], "O49": [6.59, 7.87, 9.62], "O50": [7.78, 3.4, 8.97], "O51": [6.71, 4.86, 6.34], "O52": [6.95, 1.89, 6.66], "O53": [4.81, 3.92, 2.36], "O54": [4.06, 1.87, 5.28], "O55": [8.02, 7.46, 4.92], "O56": [10.19, 2.4, 2.28], "O57": [9.59, 5.05, 0.06], "O58": [0.23, 2.86, 9.76], "O59": [0.67, 10.34, 1.18], "O60": [6.36, 7.61, 6.83], "O61": [7.96, 3.42, 1.56], "O62": [9.43, 1.32, -0.16], "O63": [10.18, 0.94, 4.99], "O64": [4.86, 3.08, 7.71], "O65": [0.5, 3.53, 4.64], "O66": [2.97, 9.03, 2.12], "O67": [3.84, 8.72, 7.99], "O68": [7.64, 7.46, 1.82], "O69": [0.21, 8.63, 5.06], "O70": [11.5, 7.93, 2.47], "O71": [10.33, 7.66, 10.18], "O72": [4.34, 5.92, 8.11], "O73": [3.88, 0.43, 10.1], "O74": [8.68, 3.15, 5.12], "O75": [9.2, 9.07, 8.25], "O76": [1.01, 7.71, 7.57], "O77": [4.12, 4.98, 5.07], "O78": [0.69, 4.83, 1.65], "O79": [2.37, 3.75, 6.66], "O80": [9.24, 1.18, 7.84], "O81": [6.21, 2.33, 4.04], "O82": [9.22, -0.9, 2.78], "O83": [6.7, 5.23, 3.6], "O84": [2.81, 5.82, 2.65], "O85": [6.5, 5.37, 0.25], "O86": [10.45, 3.56, 7.34], "O87": [1.27, 6.02, 4.84], "O88": [5.7, 9.27, 1.15], "O89": [4.94, 7.18, 2.47], "O90": [2.6, 3.2, 3.38], "O91": [2.5, 2.25, 8.68], "O92": [1.51, 0.41, 3.61], "O93": [8.66, 9.34, 0.27], "O94": [6.35, 9.35, 3.68], "O95": [9.68, 5.94, 6.08], "O96": [2.8, 0.35, 7.02], "O97": [7.14, 0.73, 1.64], "O98": [4.34, 7.11, -0.1], "O99": [8.36, 6.29, 8.43], "O100": [9.62, 5.59, 3.08], "O101": [5.41, 2.44, 10.53], "O102": [2.17, 1.97, 0.94], "O103": [1.34, 5.28, 8.9], "O104": [8.18, 10.11, 5.59], "Gd105": [7.83, 6.4, 6.58]}}, "gap_in_hse06_ev": 3.75, "gap_in_r2scan_ev": 2.52, "levels": [{"charges": "+1/0", "above_valence_edge_in_hse06_ev": 0.81, "below_conduction_edge_in_hse06_ev": 2.94, "above_valence_edge_in_r2scan_ev": 0.01, "notes_on_hse06": ["Here a carrier lies mainly on the film's atoms beyond the defect's first neighbours at charge +1, in a trap that the film has anyway or that the defect made."]}, {"charges": "0/−1", "above_valence_edge_in_hse06_ev": null, "below_conduction_edge_in_hse06_ev": null, "notes_on_hse06": ["Here there is no value, as a carrier is spread over the cell at charge −1."]}], "states_in_hse06": [{"charge": "+1", "unpaired_electrons": 8, "carriers": "some trapped elsewhere in the film", "lowest_of_the_charges_tried_at_fermi_levels": "below 0.81 eV", "formation_energy_in_r2scan_ev": -3.67, "correction_included_in_hse06_ev": 0.34, "bonds_of_the_added_Gd": "O at 2.18, O at 2.19, O at 2.19, O at 2.21, O at 2.36, O at 3.04 Å", "atoms_with_most_spin": [{"atom": "Gd105", "spin": 6.98}, {"atom": "O47", "spin": 0.8, "from_the_added_atom_angstrom": 6.5, "bonds": "Ga at 1.90, Ga at 2.01 Å"}, {"atom": "O98", "spin": 0.1, "from_the_added_atom_angstrom": 5.5, "bonds": "Ga at 1.83, Ga at 1.92, Ga at 1.97 Å"}], "other_minima": [{"uncorrected_energy_over_this_in_hse06_ev": 0.25, "unpaired_electrons": 8}, {"uncorrected_energy_over_this_in_hse06_ev": 0.74, "unpaired_electrons": 8, "carriers": "on or beside the defect"}], "unpaired_electrons_tried_in_either_method": [8], "starts": {"HSE06": 3, "r²SCAN": 9}, "largest_force_ev_per_angstrom": 0.033, "relaxed_positions_of_atoms_that_moved_over_0.15_angstrom": {"Ga6": [4.84, 9.61, 2.64], "Ga8": [6.64, 8.89, 5.27], "Ga9": [7.53, 9.35, 1.88], "Ga10": [9.35, 9.44, 4.56], "Ga11": [5.81, 0.46, 0.14], "Ga16": [8.08, 6.57, 3.2], "Ga18": [5.19, 7.62, 8.2], "Ga20": [3.54, 9.38, 6.21], "Ga22": [3.21, 7.38, 1.63], "Ga25": [3.3, 5.65, 9.55], "Ga27": [4.64, 4.6, 6.78], "Ga33": [0.18, 1.73, 3.93], "Ga38": [0.46, 7.04, 6.06], "Ga39": [1.46, 9.05, 3.98], "Ga40": [1.25, 3.68, 8.4], "O42": [2.8, 8.38, 4.96], "O47": [1.81, 7.3, 0.34], "O48": [5.15, 10.02, 5.61], "O49": [6.44, 7.83, 9.52], "O51": [6.46, 4.57, 6.38], "O54": [4.03, 2.1, 5.34], "O55": [8.15, 7.7, 4.67], "O60": [6.12, 7.69, 6.59], "O63": [9.93, 0.77, 4.83], "O64": [4.78, 2.98, 7.86], "O65": [0.6, 3.28, 4.83], "O66": [3.09, 9.12, 2.29], "O68": [7.64, 7.39, 1.62], "O69": [0.03, 8.58, 5.11], "O79": [2.51, 3.91, 6.77], "O83": [6.8, 5.35, 3.82], "O86": [10.51, 3.7, 7.45], "O88": [5.7, 9.28, 0.99], "O94": [6.4, 9.32, 3.47], "O95": [9.89, 5.92, 5.97], "O98": [4.11, 7.04, -0.03], "O99": [8.38, 6.3, 8.65], "O103": [1.49, 5.35, 9.16], "O104": [7.99, 10.08, 5.66]}}, {"charge": "0", "unpaired_electrons": 7, "carriers": "on or beside the defect", "lowest_of_the_charges_tried_at_fermi_levels": "above 0.81 eV", "formation_energy_in_r2scan_ev": -3.66, "bonds_of_the_added_Gd": "O at 2.19, O at 2.19, O at 2.19, O at 2.21, O at 2.36, O at 3.04 Å", "atoms_with_most_spin": [{"atom": "Gd105", "spin": 6.98}], "unpaired_electrons_tried_in_either_method": [7], "starts": {"HSE06": 1, "r²SCAN": 10}, "largest_force_ev_per_angstrom": 0.023, "relaxed_positions_of_atoms_that_moved_over_0.15_angstrom": {"Ga6": [4.81, 9.48, 2.64], "Ga8": [6.65, 8.88, 5.33], "Ga10": [9.38, 9.45, 4.57], "Ga20": [3.57, 9.36, 6.23], "Ga27": [4.57, 4.63, 6.83], "Ga33": [0.21, 1.72, 3.91], "Ga35": [7.94, 5.01, 9.86], "Ga38": [0.45, 7.03, 6.08], "Ga39": [1.48, 9.03, 3.95], "O42": [2.94, 8.47, 4.84], "O48": [5.22, 10.03, 5.75], "O51": [6.4, 4.58, 6.42], "O54": [4.04, 2.07, 5.31], "O55": [8.16, 7.7, 4.73], "O60": [6.11, 7.68, 6.67], "O63": [9.97, 0.79, 4.87], "O64": [4.76, 2.97, 7.87], "O65": [0.59, 3.32, 4.75], "O68": [7.66, 7.42, 1.68], "O69": [0.07, 8.58, 5.11], "O79": [2.51, 3.87, 6.72], "O83": [6.76, 5.38, 3.85], "O88": [5.75, 9.3, 1.0], "O94": [6.38, 9.32, 3.52], "O95": [9.9, 5.9, 6.03], "O99": [8.46, 6.26, 8.65], "O104": [8.01, 10.1, 5.63]}}, {"charge": "−1", "unpaired_electrons": 8, "carriers": "some spread over the cell", "bonds_of_the_added_Gd": "O at 2.19, O at 2.19, O at 2.19, O at 2.21, O at 2.35, O at 3.02 Å", "atoms_with_most_spin": [{"atom": "Gd105", "spin": 6.99}], "unpaired_electrons_tried_in_either_method": [8], "starts": {"HSE06": 2, "r²SCAN": 11}, "largest_force_ev_per_angstrom": 0.006, "relaxed_positions_of_atoms_that_moved_over_0.15_angstrom": {"Ga6": [4.8, 9.44, 2.66], "Ga8": [6.66, 8.89, 5.34], "Ga10": [9.4, 9.46, 4.58], "Ga20": [3.58, 9.37, 6.23], "Ga27": [4.57, 4.63, 6.83], "Ga33": [0.22, 1.72, 3.91], "Ga35": [7.93, 5.01, 9.86], "Ga38": [0.45, 7.03, 6.09], "Ga39": [1.5, 9.03, 3.94], "O42": [2.99, 8.5, 4.8], "O48": [5.24, 10.04, 5.8], "O51": [6.4, 4.58, 6.42], "O54": [4.04, 2.06, 5.31], "O55": [8.18, 7.71, 4.74], "O60": [6.12, 7.68, 6.68], "O63": [9.99, 0.8, 4.89], "O64": [4.75, 2.97, 7.87], "O65": [0.58, 3.33, 4.75], "O79": [2.5, 3.86, 6.72], "O83": [6.76, 5.39, 3.86], "O95": [9.91, 5.9, 6.04], "O99": [8.45, 6.26, 8.64], "O104": [8.02, 10.11, 5.64]}}]}